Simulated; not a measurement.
{"film": "amorphous In–Zn oxide (In:Zn = 2:1)", "defect": "an oxygen vacancy", "method": "Plane-wave PAW DFT in VASP 6.6.1, with the potentials In_d, Ga_d_GW, Zn, O and H, at 450 eV, in a periodic amorphous cell of about 72 metal atoms, made self-consistent at the one k-point (¼, ¼, ¼). Each run begins with a rough one in PBEsol, which in a charged cell gives a BRMIX warning, as it starts from neutral atoms. Every run is a single point at a structure that r²SCAN relaxed in our DFT code, in a cell that a learned potential had quenched. A defect's structure is a minimum from a search about one site. It needn't be the lowest there, nor its charge the stable one. The cell has one defect for about 100 O, and a uniform background cancels any charge. Its O are matched to the perfect film's by the least movement, which also names any vacant site, and a distance from the defect is from the nearest of that site and its H. The O K edge is the absorption of X-rays by one O's 1s electron, in the dipole approximation, as the mean of three polarisations. The cell is made self-consistent, without spin, with a whole 1s electron or half of one taken from that O and from the cell, in the meta-GGA r²SCAN or LAK. With that density held, the empty levels are found at four special k-points. A line's energy is its level, plus the cost in total energy of the whole hole in the same functional, plus one constant for each method, which puts crystalline ZnO's highest peak at 537.6 eV, the median of seven published spectra, which span 1.1 eV. Lines are Gaussians, 1 eV wide at half height, and there are no vibrations or excitations of a second electron. Everything is for 528 to 548 eV. The edge is where the cross-section first reaches 0.25 Mb, the mean energy is weighted by it, and a peak is a maximum that stands out by 3% of the highest. An initial-state shift is the depth of r²SCAN's 1s level with no hole, less the mean in the perfect cell. For that, the levels of the half of the atoms that lie furthest from the defect are aligned with the perfect cell's. The O is the hydroxyl's, or at a vacancy the one within 4 Å whose level the vacancy changes most, up or down. It's compared with the O at the same site of the perfect film. A film's spectrum would be the mean over all its O. In, Ga and Zn count as bonded to O within 2.65, 2.35 and 2.5 Å, and to H within 2.45, 2.2 and 2.25, and H to O within 1.3.", "film's_making": "The film is modelled by 8 cubic, periodic and stoichiometric cells of 168 atoms, with no surface and no hydrogen of their own. A learned potential cooled each from a melt, at 30 K/ps from 1,900 to 700 K, at no pressure. Most compositions were cooled more slowly, but those like this one then tend to crystallise. r²SCAN relaxed the cells to zero pressure, though a cube keeps a shear stress of about 1 GPa, and aged them: it put a vacancy (neutral, and +2) or a proton at each O, or a hydride beside each metal atom, relaxed, undid that and relaxed again, and kept any form that was over 0.04 eV lower with no O–O or metal–metal bond. A wider search can still find lower ones. A sputtered or ALD film isn't made so, and its structure may differ.", "known_errors": "At three sites in r²SCAN with a whole hole, a 3×3×3 mesh in place of the four k-points changed the cross-section by 1% on average, and moved the edge and peaks by at most 0.1 eV, though a faint peak can come or go. No larger cell was tried, and no second code has repeated a spectrum.", "lab_check": "Six measured peaks of crystalline β-Ga₂O₃, In₂O₃ and Mg(OH)₂ were compared with our nearest ones. On the scale that we had fixed beforehand, from the highest peaks of ZnO and MgO, r²SCAN's with a whole hole were 1.0 eV off on average, or 30% of the peaks' spacing, which misses our bar of 15%. That matched different peaks of MgO, so after seeing the spectra we set the scale here on ZnO alone. On it the miss is 0.5 eV (15%) with a whole hole in either functional, which is no fresh test. Half a hole does as well on the oxides, but gives no separate first peak in the hydroxide. The heights weren't checked, and we found no measured spectrum of a film like these or of a defect.", "series": "O K edges: oxygen vacancies in amorphous In–Zn oxide (In:Zn = 2:1)", "cell": {"name": "cell 8, site 73", "atoms_with_no_defect": "In48 Zn24 O96", "side_Å": 13.08, "film's_density_g/cm³": 6.48}, "charge": "0", "metals_about_the_vacant_site_in_the_perfect_film": "InZn3", "atoms_within_4_Å_of_the_defect_or_described_below,_by_their_numbers_in_this_cell,_xyz_in_Å": "the vacant site: 0.00 0.00 0.00; O 139: -0.17 -0.30 -1.76; Zn 58: 0.55 1.47 -1.09; In 28: 0.84 -1.92 -0.72; Zn 64: -0.08 -1.36 1.82; Zn 55: -2.07 -0.27 -1.07; O 148: 0.92 2.43 0.64; O 134: 1.00 0.05 2.72; O 114: -3.03 0.57 0.49; O 106: 2.00 1.02 -2.40; In 34: 2.34 1.41 1.86; O 126: -1.79 -1.07 2.70; O 107: -2.43 1.45 -2.06; O 113: 3.52 0.53 0.33; Zn 62: -2.56 0.73 2.43; Zn 61: 3.29 -0.10 -1.49; O 99: 0.17 3.17 -1.91; O 132: -2.59 -2.04 -1.77; O 108: 2.81 -1.91 -1.71; In 41: 0.70 0.10 -3.79; Zn 54: -3.04 2.42 -0.42; In 45: -0.60 3.50 1.81", "about_this_form": ["In r²SCAN this form's highest filled level lies 0.3 to 0.7 eV under the conduction edge. ", "The film doesn't go back once this defect is undone, so its changes include a lasting rearrangement."], "O": "atom 132", "is": "the most changed O within 4 Å", "neighbours_(and_how_many_O_each_metal_has)": "Zn at 1.97 Å (4 O), In at 2.02 Å (5 O), Zn at 2.04 Å (5 O)", "from_the_defect_Å": 3.74, "in_the_perfect_film": "Zn at 1.96 Å (5 O), In at 2.12 Å (6 O), In at 2.17 Å (6 O), In at 2.42 Å (6 O)", "moved_from_there_Å": 1.04, "initial-state_shift_in_r²SCAN_eV": -0.04, "of_which_the_change_from_the_perfect_film_eV": 0.36, "absorption_in_the_perfect_film": {"cross-section_in_Mb_at_every_0.5_eV_from_528_eV": {"r²SCAN, whole hole": "0.00 0.00 0.00 0.01 0.03 0.07 0.15 0.29 0.53 0.79 0.93 0.93 0.81 0.60 0.49 0.53 0.55 0.49 0.47 0.51 0.60 0.72 0.82 0.88 0.91 0.81 0.65 0.51 0.44 0.42 0.39 0.38 0.40 0.42 0.39 0.33 0.29 0.27 0.27 0.29 0.32", "r²SCAN, half a hole": "0.00 0.00 0.01 0.03 0.06 0.12 0.21 0.36 0.56 0.82 1.01 0.99 0.82 0.66 0.62 0.66 0.61 0.55 0.54 0.60 0.68 0.77 0.87 1.04 1.11 1.03 0.85 0.69 0.61 0.53 0.46 0.46 0.52 0.53 0.45 0.38 0.34 0.32 0.33 0.37 0.38", "LAK, whole hole": "0.00 0.00 0.00 0.01 0.03 0.08 0.17 0.32 0.56 0.78 0.90 0.91 0.76 0.54 0.46 0.52 0.54 0.48 0.46 0.49 0.57 0.69 0.78 0.84 0.88 0.80 0.65 0.52 0.44 0.40 0.39 0.37 0.39 0.41 0.38 0.33 0.28 0.26 0.27 0.29 0.32"}, "peaks_in_eV_(and_Mb)": {"r²SCAN, whole hole": "533.2 (0.95), 535.8 (0.56), 539.9 (0.91), 544.4 (0.42)", "r²SCAN, half a hole": "533.2 (1.03), 535.5 (0.66), 539.9 (1.11), 544.3 (0.54)", "LAK, whole hole": "533.3 (0.92), 535.8 (0.55), 539.9 (0.88), 544.5 (0.41)"}, "edge_eV": {"r²SCAN, whole hole": 531.39, "r²SCAN, half a hole": 531.17, "LAK, whole hole": 531.3}, "mean_energy_eV": {"r²SCAN, whole hole": 538.47, "r²SCAN, half a hole": 538.64, "LAK, whole hole": 538.45}}, "absorption_with_the_defect": {"cross-section_in_Mb_at_every_0.5_eV_from_528_eV": {"r²SCAN, whole hole": "0.00 0.00 0.00 0.01 0.07 0.19 0.29 0.41 0.62 0.79 0.74 0.68 0.75 0.87 0.91 0.83 0.71 0.61 0.54 0.48 0.44 0.45 0.45 0.43 0.44 0.48 0.52 0.53 0.46 0.43 0.41 0.37 0.36 0.36 0.34 0.35 0.38 0.39 0.41 0.47 0.48", "r²SCAN, half a hole": "0.00 0.00 0.01 0.04 0.12 0.21 0.29 0.45 0.70 0.85 0.80 0.68 0.74 0.98 1.11 1.05 0.88 0.79 0.70 0.59 0.56 0.56 0.52 0.52 0.54 0.60 0.66 0.61 0.56 0.52 0.45 0.44 0.44 0.41 0.39 0.41 0.42 0.43 0.48 0.52 0.49", "LAK, whole hole": "0.00 0.00 0.00 0.02 0.09 0.20 0.30 0.42 0.63 0.77 0.72 0.71 0.79 0.85 0.84 0.77 0.68 0.59 0.52 0.46 0.42 0.43 0.43 0.41 0.42 0.46 0.50 0.51 0.45 0.41 0.40 0.36 0.35 0.35 0.34 0.35 0.38 0.39 0.41 0.46 0.47"}, "peaks_in_eV_(and_Mb)": {"r²SCAN, whole hole": "532.6 (0.79), 534.9 (0.91), 541.2 (0.54)", "r²SCAN, half a hole": "532.6 (0.86), 535.0 (1.12), 541.0 (0.66)", "LAK, whole hole": "532.5 (0.77), 534.7 (0.85), 541.3 (0.52)"}, "edge_eV": {"r²SCAN, whole hole": 530.79, "r²SCAN, half a hole": 530.76, "LAK, whole hole": 530.73}, "mean_energy_eV": {"r²SCAN, whole hole": 538.32, "r²SCAN, half a hole": 538.35, "LAK, whole hole": 538.28}}, "change_from_the_perfect_film_eV": {"edge": {"r²SCAN, whole hole": -0.6, "r²SCAN, half a hole": -0.41, "LAK, whole hole": -0.57}, "mean energy": {"r²SCAN, whole hole": -0.15, "r²SCAN, half a hole": -0.3, "LAK, whole hole": -0.18}}, "run_times": ["r²SCAN ground state, with core levels and field gradients, in VASP, 2 runs (167 to 168 atoms): 753 to 813 s each on 16 vCPUs (AMD EPYC).", "r²SCAN single point with a core hole, and its absorption at that density, in VASP, 2 runs (167 to 168 atoms): 2,131 to 2,338 s each on 16 vCPUs (Intel Xeon).", "r²SCAN single point with half a core hole, and its absorption at that density, in VASP, 2 runs (167 to 168 atoms): 1,971 to 2,350 s each on 16 vCPUs (AMD EPYC, Intel Xeon).", "LAK single point with a core hole, and its absorption at that density, in VASP, 2 runs (167 to 168 atoms): 1,582 to 2,773 s each on 16 vCPUs (AMD EPYC, Intel Xeon).", "LAK ground state, with core levels and field gradients, in VASP, 2 runs (167 to 168 atoms): 877 to 925 s each on 16 vCPUs (AMD EPYC, Intel Xeon)."]}